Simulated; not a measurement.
{"formula": "C6H5AlO6P2", "space_group": "P2_1/c", "property": "band gap under pressure", "method": {"name": "r²SCAN+rVV10, from cells of slightly less and more volume with the shape and atoms relaxed, at 0 K", "program": "dft", "known_error": "In our tests of r²SCAN on nine mostly stiff crystals without moments, the gap's dE/d ln V was on average 1.0 eV from the measured one and its dE/dP 7 meV per GPa, though a soft crystal's error per GPa can be many times that."}, "notes": ["The remaining notes are on the crystal's structure and ground state.", "The gap in r²SCAN+rVV10 is typically 20 to 30% too narrow, by our tests."], "caution": "Some of these results are doubtful; see the notes after them.", "structure": {"cell": {"a": 9.838, "b": 8.684, "c": 9.923, "beta": 105.18}, "sites": [["Al", "4e", 0.0183, 0.0926, 0.3222], ["H", "4e", 0.1726, 0.7171, 0.5818], ["H", "4e", 0.295, 0.1112, 0.9843], ["H", "4e", 0.3737, 0.5062, 0.2532], ["H", "4e", 0.3769, 0.0089, 0.2564], ["H", "4e", 0.4568, 0.6167, 0.5275], ["C", "4e", 0.3206, 0.1951, 0.6247], ["C", "4e", 0.3674, 0.1968, 0.0428], ["C", "4e", 0.4123, 0.0814, 0.6948], ["C", "4e", 0.3999, 0.6912, 0.8885], ["C", "4e", 0.4482, 0.5795, 0.8112], ["C", "4e", 0.4936, 0.6992, 0.4635], ["P", "4e", 0.1399, 0.2016, 0.6283], ["P", "4e", 0.2181, 0.7007, 0.8873], ["O", "4e", 0.0516, 0.2069, 0.4769], ["O", "4e", 0.1095, 0.0605, 0.7072], ["O", "4e", 0.1151, 0.1496, 0.2009], ["O", "4e", 0.1365, 0.7282, 0.2494], ["O", "4e", 0.1636, 0.5434, 0.9115], ["O", "4e", 0.2176, 0.684, 0.5092]], "relaxed_in": "r²SCAN+rVV10", "starting_structure": "a measured one from the Crystallography Open Database"}, "values": {"gap_slope_with_pressure_meV_per_GPa": null, "gap_slope_with_log_volume_eV": null, "least_direct_gap_slope_with_log_volume_eV": null, "hydrostatic_bulk_modulus_GPa": 26.5}, "ground_state": {"method": "r²SCAN+rVV10", "program": "dft", "energy_above_hull_meV_per_atom": 106, "band_gap_eV": 4.24, "magnetic_order": "none"}, "notes_on_the_results": {"notes": ["With 2% less and more volume (steps of 0.02 in ln V), and the shape and atoms relaxed, the pressure changes by +0.56 and −0.50 GPa, which is a bulk modulus of 26.5 GPa. Each 1% of volume changes a by 0.10%, b by 0.53% and c by 0.37%, and the angles too.", "The r²SCAN+rVV10 gap changes by −34 meV when squeezed and by +24 meV when stretched. Those make no single slope. The squeezed side alone gives a dE/d ln V of 1.72 eV and the stretched side 1.22, and neither counts as a result.", "The least direct gap changes by −34 meV when squeezed and by +24 meV when stretched. Those make no single slope. The squeezed side alone gives a dE/d ln V of 1.72 eV and the stretched side 1.22, and neither counts as a result.", "Its elastic constants didn't settle whether the structure is mechanically stable, and these results are for it with its symmetry kept."]}, "run_times": {"this_property": ["r²SCAN+rVV10 relaxation in a fixed cell, 9 runs (80 atoms, 54 k-points): from 38 s (3 steps) to 2.6 min (8 steps) on 16 vCPUs, summing to 12 min.", "r²SCAN+rVV10 single point with band energies, 3 runs (80 atoms, 18 k-points, bands at 34 k-points): 25 to 28 s each on 16 vCPUs (AMD EPYC), summing to 80 s.", "Together these used 3.6 vCPU-hours."]}}